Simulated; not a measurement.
{"formula": "SrLa2ZrO6", "space_group": "R3", "property": "band gap", "method": {"name": "HSE06, without phonons or spin–orbit coupling, but for the values that name the coupling", "program": "dft"}, "notes": ["HSE06's band edges were sought on its k-mesh, at points where the ground state's bands lie at or near their edges, and where its own levels pointed to a narrower gap. So a place that symmetry doesn't fix is usually taken from those bands, and is only rough.", "Coordinates of k are in the reciprocal axes of the conventional cell."], "structure": {"cell": {"a": 6.034, "c": 15.243}, "sites": [["Sr", "3a", 0, 0, 0], ["La", "3a", 0, 0, 0.2278], ["La", "3a", 0, 0, 0.7289], ["Zr", "3a", 0, 0, 0.5096], ["O", "9b", 0.0511, 0.3382, 0.1136], ["O", "9b", 0.0652, 0.6646, 0.271]], "relaxed_in": "r²SCAN", "starting_structure": "a calculated one from the Alexandria database"}, "values": {"band_gap_eV": 5.67, "gap_type": "indirect", "valence_top_at": "near k = (0.54, −0.47, 0.53)", "conduction_bottom_at": "Γ", "least_direct_gap_eV": 5.97, "least_direct_gap_at": "Γ", "band_gap_with_spin_orbit_eV": 5.65}, "ground_state": {"method": "r²SCAN", "program": "dft", "energy_above_hull_meV_per_atom": 67, "band_gap_eV": 4.71, "magnetic_order": "none"}, "notes_on_the_results": {"notes": ["The gap with spin–orbit coupling is HSE06's, less the 0.02 eV that the coupling takes from the gap in r²SCAN on this structure."], "on_the_method": {"known_error": "In our tests on crystals other than halides to which it gave 4 to 6 eV, HSE06 missed 14 measured band gaps by 0.4 eV on average, nearly always too narrow, and 28 edges of absorption by as much, either way."}}, "run_times": {"this_property": ["HSE06 single point with band energies (10 atoms, 3×3×3 k-mesh, bands at 7 k-points): 15 s on 16 vCPUs (AMD EPYC).", "r²SCAN+SOC single point with band energies (10 atoms, 4×4×4 k-mesh, with a search for the band edges over many further k-points): 32 s on 16 vCPUs (AMD EPYC).", "Together these used 13 vCPU-minutes.", "Of these, the runs added for a study of the band edges with spin–orbit coupling (methods run: r²SCAN+SOC) used 8.5 vCPU-minutes.", "A calculation may also rest on runs that weren't added for it."]}}